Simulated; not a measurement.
{"formula": "Ag5VS4F2", "space_group": "Amm2", "property": "electronic permittivity and Born charges", "method": {"name": "HSE06 perturbation theory, with the ions held, on the structure from r²SCAN", "program": "dft", "known_error": "In our tests of HSE06 on 19 crystals without moments, the electronic permittivity was typically 2% from the measured one, and at worst 35% too low."}, "notes": ["The indices and the reflectance, at normal incidence, hold well below the gap and above the vibrations, and the polarisability is by Clausius and Mossotti's relation. A single permittivity is a mean over directions, and the single index and the reflectance follow from the mean electronic permittivity. The principal indices are listed lowest first, and the birefringence is their spread.", "Tensors have x along a and y in the plane of a and b, and a Born tensor is that of the atom at its site's listed position, with a row for each direction of the field. An element's sites are numbered in the structure's order.", "The structure's stability wasn't tested in HSE06.", "The remaining notes are on the crystal's structure and ground state.", "r²SCAN puts Cu's and Ag's filled d levels too high, so such a compound's gap is typically 0.6 to 1.1 eV too narrow, and can close."], "caution": "Some of these results are doubtful; see the notes after them.", "values": {"electronic_permittivity": 7.55, "refractive_index": 2.75, "principal_refractive_indices": [2.571, 2.666, 2.987], "birefringence": 0.416, "reflectance_below_the_gap": 0.217, "electronic_polarisability_Å3_per_formula_unit": 37.5, "electronic_permittivity_tensor": [[6.61, 0, 0], [0, 8.92, 0], [0, 0, 7.11]], "born_charges_e": [{"site": "Ag1", "mean": 1.1, "tensor": [[0.98, 0, 0], [0, 1.32, 0], [0, 0, 0.99]]}, {"site": "Ag2", "mean": 1.27, "tensor": [[1.36, -0.18, 0.14], [-0.08, 1.21, 0.17], [0, 0.04, 1.24]]}, {"site": "V", "mean": 4.64, "tensor": [[3.96, 0, 0], [0, 5.84, 0], [0, 0, 4.12]]}, {"site": "S1", "mean": -1.67, "tensor": [[-2.66, 0, -1.61], [0, -0.57, 0], [-1.66, 0, -1.78]]}, {"site": "S2", "mean": -2.06, "tensor": [[-0.27, 0, 0], [0, -4.1, -2.61], [0, -1.51, -1.81]]}, {"site": "F", "mean": -1.68, "tensor": [[-2.27, 0, 0], [0, -1.33, 0], [0, -0.1, -1.45]]}]}, "structure": {"cell": {"a": 6.913, "b": 11.184, "c": 5.92}, "sites": [["Ag", "2a", 0, 0, 0], ["Ag", "8f", 0.2535, 0.1921, 0.4691], ["V", "2b", 0.5, 0, 0.9067], ["S", "4c", 0.2475, 0, 0.6884], ["S", "4e", 0.5, 0.1558, 0.125], ["F", "4d", 0, 0.186, 0.1928]], "relaxed_in": "r²SCAN", "starting_structure": "a calculated one, made by putting other elements into a structure from the Materials Project or the Crystallography Open Database and relaxing it with the learned potential PET-OMat"}, "ground_state": {"method": "r²SCAN", "program": "dft", "energy_above_hull_meV_per_atom": 197, "magnetic_order": "none"}, "notes_on_the_results": {"notes": ["Where the gap without exact exchange is narrow or closed, as it is here, HSE06's electronic permittivity can be far off."]}, "run_times": {"this_property": ["HSE06 single point (12 atoms, 48 k-points): 27 s on 16 vCPUs (Intel Xeon).", "HSE06 DFPT permittivity and Born charges with their ground state (12 atoms, 48 k-points, further k-points of its own for the field's response): 5.7 min on 32 vCPUs (Intel Xeon).", "Together these used 3.2 vCPU-hours."]}}